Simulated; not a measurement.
{"formula": "La2ZrCo9", "space_group": "R-3m", "property": "magnetocrystalline anisotropy and orbital moments", "method": {"name": "r²SCAN with spin–orbit coupling, in the projected form, by second variation, summed by tetrahedra, without the spins' canting", "program": "dft", "known_error": "On 20 ferromagnetic metals in our tests, given their measured structures and orders, it had the measured easy direction for 16 and the anisotropy constant within a factor of two for 10, but another order can reverse its sign. r²SCAN has no unique form for spins that can tilt. On 60 random magnets with small cells, in the DFT code but with smearing, older PAW data and coarser k-meshes, the spin–orbit part in its multicollinear form, which we trust less, differed from the projected form's by a median of 21%, and had the other sign for 6."}, "notes": ["The anisotropy field is 2K/M, the magnetic hardness is √(K/μ₀M²), and the bound on the energy product is for a coercivity as large as that field.", "The anisotropy is for 0 K, and includes the dipolar energy. We haven't tested the orbital moments against measurements.", "An element's sites are numbered as they come in the structure.", "The remaining notes are on the crystal's structure and ground state.", "r²SCAN puts the magnetic metals Cr, Fe and Co too low in energy beside many of their compounds, so one that has been made can seem unstable, most of all where that element is among its competing phases.", "r²SCAN can give a metal moments that are too large, or that the real one lacks, and can choose the wrong order."], "values": {"anisotropy_constant_MJ_per_m3": 1.61, "anisotropy_energy_meV_per_magnetic_atom": 0.2, "easy_axis": "c", "direction_is_clear_of_the_k_point_error": true, "anisotropy_field_T": 5.4, "magnetic_hardness_parameter": 1.9, "bound_on_the_energy_product_kJ_per_m3": 112, "spin_magnetisation_T": 0.75, "orbital_moments_μB": {"spins along c": {"La": -0.014, "Zr": -0.032, "Co1": 0.056, "Co2": 0.109, "Co3": 0.093}, "spins along a": {"La": -0.017, "Zr": -0.027, "Co1": 0.074, "Co2": 0.079, "Co3": 0.085}}}, "structure": {"cell": {"a": 4.854, "c": 26.21}, "sites": [["La", "6c", 0, 0, 0.1393], ["Zr", "3a", 0, 0, 0], ["Co", "3b", 0, 0, 0.5], ["Co", "6c", 0, 0, 0.3289], ["Co", "18h", 0.1624, 0.8376, 0.4088]], "relaxed_in": "r²SCAN", "starting_structure": "a calculated one from the Alexandria database"}, "ground_state": {"method": "r²SCAN", "program": "dft", "energy_above_hull_meV_per_atom": 139, "magnetic_order": "ferrimagnetic"}, "notes_on_the_results": {"notes": ["Spin–orbit coupling is added to the collinear state by second variation. In r²SCAN the spin moments within atomic spheres are La −0.28, Zr −0.50, Co1 1.27, Co2 1.64, Co3 1.71 μB. The magnetic atoms are taken to be those of Co1, Co2 and Co3.", "The easy axis is c. Spins at right angles to it, along a, cost 0.199 meV per magnetic atom more, so K = 1.61 MJ/m³, to within about 0.10 from the k-points and how they are summed.", "In meV per magnetic atom, the energy along a less that along c is made of +0.172 from spin–orbit coupling in second variation with smearing, +0.025 from removing the smearing and +0.002 from the dipolar fields between the atoms (without a sample's shape). Half the change in each element's spin–orbit energy is La +0.024, Zr +0.001, Co +0.144. That splits what two elements cause together equally between them, and would add up to the first part if second order were exact.", "Orbital moments are means over a site's atoms, projected on orthogonalised (Löwdin) atomic orbitals, in second variation, and positive where parallel to the atom's spin.", "The dipolar part is summed over the spin density of the run without spin–orbit coupling. It leaves out each atom's field on itself, taking an atom to be all the points that lie nearest to it. With touching spheres as the atoms, it would be +0.003 meV per magnetic atom, in place of +0.002.", "In its projected form, r²SCAN sees the spin density only along the direction that is being tested, so a tilt of the spins away from that direction has no exchange field. Symmetry lets the spins cant when they lie along some of these directions. The projected form leaves out the energy of that canting, which can exceed the whole anisotropy, and reverse its sign.", "The finest k-mesh has 6,912 points. The directions' energies are summed on it by tetrahedra, which have no smearing but converge more slowly with the k-mesh. The density, the spin and orbital moments and the elements' shares have a Gaussian smearing of 0.1 eV. The PAW data and the cutoff, of 561 eV, are the defaults of the DFT code."]}, "run_times": {"this_property": ["r²SCAN single point (12 atoms, 256 k-points, spin-polarised): 51 s on 4 vCPUs (Intel Xeon).", "NumPy and SciPy, dipolar sum over the spin density: 7 s on 4 vCPUs (Intel Xeon).", "r²SCAN single point with force-theorem magnetic anisotropy, continued from the converged state, 2 runs (12 atoms, 256 k-points, spin-polarised): 4.9 min (2,048-point k-mesh for the non-self-consistent bands) and 11 min (6,912-point k-mesh for the non-self-consistent bands) on 4 vCPUs (Intel Xeon).", "Together these used 69 vCPU-minutes."]}}